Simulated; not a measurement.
{"formula": "LaCuAuSn2", "space_group": "P4/nmm", "property": "electric field gradients and quadrupole couplings", "method": {"name": "r²SCAN", "program": "dft", "known_error": "These runs use's own PAW data, which differ from the ground state's."}, "notes": ["The gradients are for atoms at rest. Vzz is the tensor's principal value of largest size. A coupling is the size of eQVzz/h, for the isotope's tabulated quadrupole moment Q (Stone, IAEA, INDC(NDS)-0833, 2021). A site's number counts its element's sites in the structure's order.", "Spin–orbit coupling is left out, which can move the gradients at and beside Au and Sn. In our tests it moved some heavy elements' by next to nothing, and Bi's in Bi₂Se₃ by over half."], "caution": "Some of these results are doubtful; see the notes after them.", "structure": {"origin_choice": 2, "cell": {"a": 4.622, "c": 10.665}, "sites": [["La", "2c", 0.25, 0.25, 0.2493], ["Cu", "2c", 0.25, 0.25, 0.622], ["Au", "2a", 0.75, 0.25, 0], ["Sn", "2b", 0.75, 0.25, 0.5], ["Sn", "2c", 0.25, 0.25, 0.8584]], "relaxed_in": "r²SCAN", "starting_structure": "a calculated one from the Open Quantum Materials Database"}, "values": {"sites": {"La": {"Vzz_1e21_V_per_m2": 1.65, "asymmetry": 0.0, "isotope": "139La", "quadrupole_coupling_size_MHz": 8.21, "highest_NQR_line_MHz": 1.76}, "Cu": {"Vzz_1e21_V_per_m2": -0.02}, "Au": {"Vzz_1e21_V_per_m2": -10.3, "asymmetry": 0.0, "Vzz_axis": "along c", "isotope": "197Au", "quadrupole_coupling_size_MHz": 137, "highest_NQR_line_MHz": 68.4}, "Sn1": {"Vzz_1e21_V_per_m2": -17.4, "asymmetry": 0.0}, "Sn2": {"Vzz_1e21_V_per_m2": -1.27, "asymmetry": 0.0}}}, "ground_state": {"method": "r²SCAN", "program": "dft", "energy_above_hull_meV_per_atom": 0, "magnetic_order": "none"}, "notes_on_the_results": {"notes": ["By Löwdin's projections in the DFT code, Au's d orbitals hold 9.65 electrons, and dxy + dx²−y² − (dxz + dyz)/2 − dz² is +0.03, with z along the axis of Vzz. These counts move charge from anions to cations, so they compare only between sites with like neighbours, and to about 0.03 electron. A positive imbalance makes Vzz more positive, but uneven p orbitals, which aren't counted, often outweigh it.", "The gradient at Au is less sure than the known error says. Those of linear gold(I) were 11 to 38% too small, and those of square-planar gold(III) up to 1.9 mm/s off, most of all where the measured one is near zero.", "At La, Cu, Sn1 and Sn2, a coarser mesh of k-points may change the gradient by up to a quarter, or by 0.04 × 10²¹ V/m² where it is small.", "At Cu the asymmetry comes out as 0.00, and 63Cu's coupling and highest NQR line as 0.119 and 0.059 MHz. Only Vzz is given as a value, and it shows only that the gradient is near zero, since in a metal so small a one may be mostly the k-mesh's noise."]}, "run_times": {"this_property": ["r²SCAN single point with electric field gradients (10 atoms, 1,690 k-points): 2.5 min on 4 vCPUs (Intel Xeon).", "r²SCAN single point with electric field gradients on a coarser k-mesh as a check (10 atoms, 784 k-points): 59 s on 4 vCPUs (Intel Xeon).", "r²SCAN single point (10 atoms, 384 k-points): 38 s on 4 vCPUs (AMD EPYC).", "Together these used 16 vCPU-minutes."]}}